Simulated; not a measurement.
{"formula": "UN2", "space_group": "Fm-3m", "property": "refractive index and optical absorption", "method": {"name": "r²SCAN by independent particles, moved to HSE06's gap, without excitons, local fields, phonons or spin–orbit coupling", "program": "dft", "known_error": "In our tests on 54 crystals with direct gaps over 1.2 eV, it missed the refractive index measured below the gap by 3% on average, while Abbe numbers were about a quarter too high, and absorption near the edge was often only half the measured."}, "notes": ["With an empty 5f shell, the real absorption can begin far under HSE06's gap. UO₃'s begins about 1 eV under it (Wei et al., Chem. Sci. 16, 6744, 2025), and uranyl salts absorb from 2.5 eV (Skrodzki et al., Sci. Rep. 8, 11629, 2018), though our HSE06 gives UO₂F₂ a gap of 5.0 eV. If p, d or f levels of uranium form a band edge, spin–orbit coupling mixes them, which can brighten a weak or forbidden transition, though not one that parity forbids. r²SCAN misplaces the f levels of uranium, so the transitions from or to them are unreliable.", "The onsets share the error of HSE06's gap. In our three tests on gaps that end in an empty f level, HSE06 without spin–orbit coupling lay 0 to 1.1 eV above the measured optical gap.", "Coordinates of k are in the reciprocal axes of the conventional cell.", "The remaining notes are on the crystal's structure and ground state.", "In our tests against measurement, r²SCAN bound U₂N₃ too strongly, by 0.12 to 0.15 eV per atom, though it had UN's formation energy right."], "caution": "Some of these results are doubtful; see the notes after them.", "values": {"refractive_index_at_long_wavelengths": 3.94, "electronic_permittivity": 15.5, "refractive_index_at_589_nm": 4.8, "abbe_number": null, "onset_of_direct_absorption_at_1_per_μm_eV": 1.76, "onset_above_band_gap_eV": 0.31, "onset_of_direct_absorption_at_10_per_μm_eV": 1.85, "direct_absorption_at_589_nm_per_μm": 24, "efficiency_of_an_ideal_solar_cell_0.5_μm_thick_by_direct_absorption_percent": 21.7}, "structure": {"cell": {"a": 5.264}, "sites": [["U", "4a", 0, 0, 0], ["N", "8c", 0.25, 0.25, 0.25]], "relaxed_in": "r²SCAN", "starting_structure": "a measured one from the Crystallography Open Database"}, "ground_state": {"method": "r²SCAN", "program": "dft", "energy_above_hull_meV_per_atom": 0, "magnetic_order": "none"}, "notes_on_the_results": {"notes": ["Every transition is moved up by 0.70 eV, which makes the least direct gap 1.76 eV, as in HSE06. The band gap in HSE06 is 1.46 eV, and without phonons nothing is absorbed between the two.", "The transition across r²SCAN's least direct gap, at a point near k = (0.64, 0.64, 0), is weak: its Kane energy 2|p|²/m is 0.02 eV, as a mean over polarisations. No transition at that point up to 3.0 eV higher has a mean Kane energy of 1 eV. But absorption is strong just above that gap, so the transition across the least direct gap doesn't describe the edge.", "Up to 9 eV, the mean ε₂, smoothed, has peaks of 32 at 2.7 eV, 9.0 at 6.0 eV, 7.5 at 7.8 eV and 8.7 at 8.5 eV.", "Light of 589 nm lies above the direct gap, so the index there is the real part of a complex one, which we haven't tested and which can change fast with the wavelength. The index doesn't rise from 656 nm to 486, where it is 5.62 and 5.40, so it has no Abbe number.", "Sunlight (AM1.5G) offers 30.5 mA/cm² above the band gap of 1.46 eV, of which a film 500 nm thick on a mirror, with no reflection at its front, absorbs 20.5 by direct transitions. With only the radiative loss of a perfect absorber with that gap, a film's efficiency would be 21.7%. With so indirect a gap a real film also absorbs with a phonon's help, as silicon does, and could be far more efficient.", "Spin–orbit coupling, which is left out, narrows the least direct gap by 0.09 eV, and may move the onsets by as much.", "The remaining notes are on the crystal's structure and ground state.", "At its size, the gap in r²SCAN is typically 20 to 40% too narrow, by our tests, and can be under half the real one."]}, "run_times": {"this_property": ["HSE06 single point with band energies (3 atoms, 7×7×7 k-mesh, bands at 4 k-points): 25 s on 16 vCPUs (AMD EPYC).", "r²SCAN single point with independent-particle optics, 2 runs (3 atoms, 1,024 k-points): 4 s (1 k-point for the optics, 17 empty bands) and 9 s (22 empty bands) on 4 vCPUs (AMD EPYC).", "Together these used 7.5 vCPU-minutes."]}}